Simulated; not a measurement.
{"formula": "(NH4)2CrCl5·H2O", "space_group": "Pnma", "property": "orbital make-up of the electronic states", "method": {"name": "r²SCAN+U+rVV10 (U = 1 eV on Cr), with Löwdin's projections of the states", "program": "our DFT code", "known_error": "In our tests on eleven compounds of Cr to Ni, VASP's U, which acts on other orbitals than our DFT code's, gave the d states 1 to 9 points more of the valence edge, in one made the lowest empty state another band's, and moved the d states' centre up by up to 0.4 eV and the anion's p down by up to 0.6 in the five where those were compared, while another choice of orbitals often changes a share by 10 to 60% of itself."}, "notes": ["Our DFT code projects the states on free atoms' orbitals, made orthogonal by Löwdin's method, and our own script averages over energy, so counts and shares are approximate.", "A shell's centre is the mean energy of the middle 80% of its filled states, over all its element's atoms, and its marks are the means around their 10% and 90% points. Its count includes its share of the bonds, so a formally empty shell has one too.", "What a shell has below the lowest energy that is counted, as in the 2s bands of N, O and F, is left out, so its count can be short.", "Energies are from the valence-band top, and states are counted down to −12 eV. A shell may have gaps between its marks, so its centre is a mean and needn't be a level. Weight in a distant band can pull a mark far out, and the centre too.", "The U lowers the filled states of the shell that it acts on and raises the empty ones, so these figures depend on its size.", "The shares of the highest filled and the lowest empty state are means over any states that are degenerate with them. Those within 0.3 eV can differ, since a flatter band nearby can outweigh that state.", "The rest of the states lies in shells that aren't named, such as most elements' outer s, or in no orbital, as between the atoms. Most metals' empty p shells aren't projected on, so their neighbours' counts and shares take in part of that weight.", "The remaining notes are on the crystal's structure and ground state.", "In our tests on oxides, the gap in r²SCAN with a U missed measured ones by 0.5 eV on average, and was about as often too wide as too narrow.", "r²SCAN+U+rVV10 can choose the wrong magnetic order, or give one to a crystal that really has none."], "values": {"filled_shells": {"N 2p": {"electrons_per_atom": 4.2, "centre_eV": -7.41, "lower_mark_eV": -7.5, "upper_mark_eV": -6.6}, "H 1s": {"electrons_per_atom": 0.4, "centre_eV": -7.45, "lower_mark_eV": -8.2, "upper_mark_eV": -6.1}, "Cr 3d": {"electrons_per_atom": 4.2, "centre_eV": -1.88, "lower_mark_eV": -3.4, "upper_mark_eV": -0.2}, "O 2p": {"electrons_per_atom": 5.0, "centre_eV": -5.32, "lower_mark_eV": -8.5, "upper_mark_eV": -1.9}, "Cl 3p": {"electrons_per_atom": 5.6, "centre_eV": -1.54, "lower_mark_eV": -3.0, "upper_mark_eV": -0.4}}, "shares_within_0.3_eV_of_the_valence_band_top_percent": {"Cl 3p": 70, "Cr 3d": 27, "O 2p": 1, "N 2p": 1, "the rest": 2}, "shares_within_0.3_eV_of_the_conduction_band_bottom_percent": {"Cr 3d": 62, "Cl 3p": 28, "O 2p": 2, "H 1s": 1, "the rest": 7}, "shares_of_the_highest_filled_state_percent": {"Cl 3p": 62, "Cr 3d": 34, "O 2p": 2, "the rest": 2}, "shares_of_the_lowest_empty_state_percent": {"Cr 3d": 65, "Cl 3p": 24, "H 1s": 2, "O 2p": 1, "the rest": 8}}, "structure": {"cell": {"a": 13.514, "b": 9.789, "c": 6.838}, "sites": [["N", "8d", 0.1362, -0.0068, 0.1679], ["H", "8d", 0.0324, 0.6692, 0.5519], ["H", "8d", 0.0621, 0.5094, 0.2003], ["H", "8d", 0.1435, -0.0105, 0.0188], ["H", "8d", 0.1668, 0.0818, 0.2221], ["H", "8d", 0.1705, 0.5901, 0.2299], ["Cr", "4c", 0.1103, 0.25, 0.6954], ["O", "4c", 0.4887, 0.25, 0.9797], ["Cl", "4c", 0.0077, 0.25, 0.9719], ["Cl", "4c", 0.2169, 0.25, 0.4228], ["Cl", "4c", 0.2478, 0.25, 0.8998], ["Cl", "8d", 0.1052, 0.0085, 0.6848]], "relaxed_in": "r²SCAN+U+rVV10 (U = 1 eV on Cr)", "starting_structure": "a calculated one from the Materials Project"}, "ground_state": {"method": "r²SCAN+U+rVV10", "program": "our DFT code", "energy_above_hull_meV_per_atom": 0, "magnetic_order": "antiferromagnetic"}, "run_times": {"this_property": ["Our DFT code, r²SCAN+U+rVV10 single point with density of states (76 atoms, 36 k-points, 192-point k-mesh for the density of states, spin-polarised): 16 min on 16 vCPUs (Intel Xeon)."]}}